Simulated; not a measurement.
{"formula": "K4ZnP2", "space_group": "R-3m", "property": "effective masses", "method": {"name": "r²SCAN+rVV10 without spin–orbit coupling or phonons, as the bare bands' conductivity masses, averaged over each edge's carriers at 300 K", "program": "The DFT code and BoltzTraP2 26.3.1", "known_error": "We have no test on bands as narrow as its holes', whose masses depend strongly on the functional, and whose real carriers often hop as small polarons, while in our tests the electrons' masses of 12 semiconductors were 8% off HSE06's."}, "notes": ["A carrier's mass is the harmonic mean over directions.", "The distance to the next band is the least at one k-point, among the states within 0.1 eV of the edge.", "Coordinates of k are in the reciprocal axes of the conventional cell.", "The remaining notes are on the crystal's structure and ground state.", "The gap in r²SCAN+rVV10 is typically 20 to 30% too narrow, by our tests."], "structure": {"cell": {"a": 5.591, "c": 25.972}, "sites": [["K", "6c", 0, 0, 0.2084], ["K", "6c", 0, 0, 0.384], ["Zn", "3a", 0, 0, 0], ["P", "6c", 0, 0, 0.0844]], "relaxed_in": "r²SCAN+rVV10", "starting_structure": "a measured one from the Crystallography Open Database"}, "values": {"electron_mass_mₑ": 0.3, "electron_masses_by_direction_mₑ": {"in the ab plane": 0.32, "along c": 0.27}, "electron_density_of_states_mass_mₑ": 0.3, "effective_density_of_conduction_states_at_300_K_per_cm3": 4.1e+18, "conduction_bottom_at": "Γ", "distance_to_the_next_conduction_band_eV": 1.8, "hole_mass_mₑ": 4.3, "hole_masses_by_direction_mₑ": {"in the ab plane": 3.0, "along c": 25}, "hole_density_of_states_mass_mₑ": 12, "effective_density_of_valence_states_at_300_K_per_cm3": 1e+21, "valence_top_at": "zone-boundary point k = (0, 0.5, 1)", "distance_to_the_next_valence_band_eV": 0.0}, "ground_state": {"method": "r²SCAN+rVV10", "program": "dft", "energy_above_hull_meV_per_atom": 0, "magnetic_order": "none"}, "run_times": {"this_property": ["r²SCAN+rVV10 single point with band energies, 2 runs (7 atoms, 49 k-points): 10 s (bands at 35 k-points) and 10 s (bands at 55 k-points) on 4 vCPUs (AMD EPYC).", "r²SCAN+rVV10 single point with band energies, 4 runs (7 atoms, 49 k-points): from 7 s (bands at 185 k-points) to 10 s (bands at 320 k-points) on 16 vCPUs, summing to 34 s.", "BoltzTraP2, band interpolation and Boltzmann transport (7 atoms, 3 bands, 450 irreducible k-points): 14 s on 4 vCPUs (AMD EPYC).", "Together these used 11 vCPU-minutes."]}}